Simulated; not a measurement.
{"formula": "Ba2CdAmO6", "space_group": "Fm-3m", "property": "relaxed structure and formation energy", "method": {"name": "r²SCAN", "program": "dft", "known_error": "On compounds of Pa to Cm in our tests, with or without rVV10, it missed over 50 measured formation enthalpies by 0.07 to 0.08 eV per atom and 147 volumes by 2.2% on average."}, "notes": ["DFT took every step of the relaxation. No distortion of lower symmetry was looked for, except any that an order of spins or orbitals brings, so the crystal may be unstable against one.", "The values with spin–orbit coupling rest on a further run, with no atom moved and the spins started along c. All the others leave it out. With Pa to Cm we haven't tested the coupling's effect on the formation energy against measurement, and it can differ much between functionals and between programs.", "The hull is built from a list of measured and predicted phases of these elements, in the same method. Most of those were relaxed by a learned potential and then loosely by DFT, which in a few left the potential's cell as it was.", "In our tests the cohesive energies of Th to Cm missed by up to 1 eV per atom.", "The density takes Am's mass number as 243.", "Our list of phases has no other structure of this formula, so none was compared.", "Nearly all the compounds of Am from which the hull is built are copies of like elements' compounds, so a missing competing phase is likelier than usual.", "A partly filled 5f shell has several states in r²SCAN, and a calculation can end in one that is up to 0.1 eV per atom above the lowest, with another gap and another ranking of the magnetic orders. In our tests against measurement, r²SCAN bound trivalent americium too weakly, by about 0.8 eV for each Am atom, and tetravalent by 0.4. So it can make americium divalent where it really isn't.", "The moments on americium are the spins alone, without the orbital moment, which opposes the spin and is usually as large or larger. The real moments on americium, and their order, may be quite different, or they may vanish.", "Americium has no stable isotope, so this crystal is radioactive.", "Its gap is called direct or indirect in the zone of the magnetic cell, which is twice as large as the crystal's primitive cell and folds its bands. r²SCAN puts the filled 5f levels of americium too high and the empty ones too low, so the real gap may be much wider than r²SCAN's, as it was by 1.5 to 2 eV in our tests of three dioxides.", "With spin–orbit coupling a gap in r²SCAN is usually too narrow, so it needn't be nearer the real one than the gap without.", "r²SCAN can choose the wrong magnetic order, or give one to a crystal that really has none."], "structure": {"cell": {"a": 8.578}, "sites": [["Ba", "8c", 0.25, 0.25, 0.25], ["Cd", "4a", 0, 0, 0], ["Am", "4b", 0.5, 0.5, 0.5], ["O", "24e", 0.2607, 0, 0]], "relaxed_in": "r²SCAN", "before_relaxation": {"source": "a guess, made by putting other elements into another crystal's structure, with its cell estimated from like compounds, by learned potentials and a fit to DFT's volumes", "left_out_as_compressed": true, "compared_with": "the relaxed cell, which is over 3% larger"}}, "values": {"formation_energy_eV_per_atom": -2.457, "energy_above_hull_meV_per_atom": 0, "cohesive_energy_eV_per_atom": 4.9, "band_gap_eV": 0.59, "gap_is_direct": false, "least_direct_gap_eV": 0.65, "density_g_per_cm3": 7.64, "volume_Å3_per_atom": 15.78, "magnetic_order": "antiferromagnetic", "kind_of_order_is_decided_in_this_method": true, "net_moment_μB_per_formula_unit": 0.0, "formation_energy_with_spin_orbit_eV_per_atom": -2.536, "band_gap_with_spin_orbit_eV": 0.47, "dimensions_of_bonding": 3, "is_polar": false, "nearest_neighbours_Å": {"Am–O": 2.05, "Cd–O": 2.24, "Ba–O": 3.03}, "neighbours": {"Ba": "12 O at 3.03 Å [BaO₁₂ cuboctahedron]", "Cd": "6 O at 2.24 Å [CdO₆ octahedron]", "Am": "6 O at 2.05 Å [AmO₆ octahedron]", "O": "1 Am at 2.05 Å, 1 Cd at 2.24 Å and 4 Ba at 3.03 Å"}, "shortest_distances_of_other_pairs_Å": {"Ba–Cd": 3.71, "Ba–Am": 3.71}, "lowest_mixture_of_other_formulas": [{"formula": "Ba2AmO5", "space_group": "C2/c", "share_of_atoms": 0.8, "formation_energy_eV_per_atom": -2.741, "structure_is_by_analogy": true}, {"formula": "CdO", "space_group": "Fm-3m", "share_of_atoms": 0.2, "formation_energy_eV_per_atom": -1.257, "structure_is_from": "the Materials Project"}], "energy_above_that_mixture_meV_per_atom": -13}, "notes_on_the_results": {"notes": ["Through its 12 O, Ba shares faces with 6 Ba, 4 Cd and 4 Am, and corners with 12 Ba. Through its 6 O, Cd shares faces with 8 Ba, and corners with 6 Am. Through its 6 O, Am shares faces with 8 Ba, and corners with 6 Cd.", "The formation energy is relative to bcc Ba, hcp Cd, distorted double hcp Am (antiferromagnetic in r²SCAN, unlike the real metal) and O₂ molecules.", "The relaxed crystal is itself among the listed phases, one built by analogy with a form of Ba₂CdUO₆.", "A distortion to a lower symmetry strains the crystal by up to 0.7% and shifts atoms by up to 0.05 Å, which is averaged out in the structure that is given. Before that averaging, Am has 6 O (4 at 2.02 and 2 at 2.11 Å).", "Spin–orbit coupling changes the gap by at most a third, and on average narrows the direct gaps by under a third of the least one, so the bands are taken not to be inverted by it."]}, "run_times": {"relaxation_and_ground_state": ["r²SCAN single point, 20 runs (spin-polarised): from 15 s (10 atoms, 4×4×4 k-mesh, light settings) to 79 s (20 atoms, 108 k-points) on 4 vCPUs (Intel Xeon), summing to 12 min.", "r²SCAN single point, 7 runs (spin-polarised): from 16 s (10 atoms, 75 k-points, light settings) to 2.6 min (20 atoms, 64 k-points, light settings) on 16 vCPUs (Intel Xeon), summing to 6.5 min.", "r²SCAN relaxation, 3 runs (spin-polarised): from 28 s (10 atoms, 7×7×7 k-mesh, 6 steps) to 61 s (20 atoms, 64 k-points, 5 steps) on 16 vCPUs (Intel Xeon), summing to 2.1 min.", "r²SCAN single point with band energies, 2 runs (20 atoms, 108 k-points, spin-polarised): 18 s (bands at 67 k-points) and 33 s (bands at 24 k-points) on 16 vCPUs.", "r²SCAN single point with band energies (20 atoms, 36 k-points, bands at 9 k-points, spin-polarised): 60 s on 4 vCPUs (Intel Xeon).", "r²SCAN+SOC single point with band energies, 2 runs (20 atoms, 36 k-points): 63 s (bands at 9 k-points) and 11 min (with a search for the band edges over many further k-points) on 16 vCPUs.", "Together these used 6.6 vCPU-hours."]}}